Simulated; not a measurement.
{"guest": "S", "face": "NiSi₂(111)", "about": "S in place of Si, from the face inwards. That bears on whether it gathers at the face of a growing film of NiSi2, or is buried in it. The face was cut from the crystal with a = 5.44 Å, with Si outermost.", "method": "Plane-wave PAW DFT in VASP 6.6.1, with its usual datasets at 450 eV. rev-vdW-DF2 made the structures, from the proposals of the learned potential PET-MAD. RPBE, BEEF-vdW and r²SCAN+rVV10 are single points on those, with all lengths scaled to each one's own lattice. The face is an ideal one, in a small cell with no other defect, and energies are electronic unless they say otherwise. The slab is Ni16Si32, 10.9 Å thick with its lowest 16 atoms held, in a cell of 0.51 nm² by 24.5 Å. Its k-mesh is 3×3 for structures and 5×5 for energies, which are extrapolated from a Gaussian smearing of 0.2 eV, and have a dipole correction. The slab's runs have no spin, and each state was tested for a magnet from one start in rev-vdW-DF2. Against rev-vdW-DF2's, lengths are +0.8% in RPBE, +0.3% in BEEF-vdW, -1.0% in r²SCAN+rVV10. The guest is counted from H2S less H2, in the gas, and the atom that it replaces from solid Si, which needn't be in equilibrium with this compound.", "search": "One Si atom was replaced in each of 4 of its planes. At each site, PET-MAD relaxed 32 starts up to 1.5 Å off the site, and DFT the lowest one or two that stayed within 2.4 Å of it and left the other atoms on theirs. Any structure in which whole planes of the film had slid was set aside, even if lower, since these values are for the unfaulted film. The guest may be lower between the atoms, on top of the face, or where a neighbour has filled the site, none of which is sought here, and nor is any barrier.", "known_errors": ["Our check against measurements, mostly quoted ones, had only lone atoms in pure metals, with no halogen and only two on a lattice site. It added the interstitials' zero-point energies. For the deepest H's energy against the enthalpy of solution in the bulk, in 14 cases (H), rev-vdW-DF2 was off by a mean 0.11 eV (24% of their mean size), and by 21% in the changes between them, which met our mark. The first figure is 42% in RPBE, 52% in BEEF-vdW and 23% in r²SCAN+rVV10. For the face's state against the deepest, beside the enthalpy of segregation, in 15 cases (C, S, Si and H), rev-vdW-DF2 was off by a mean 0.29 eV (23% of their mean size), and by 56% in the changes between them, which missed our mark. The first figure is 25% in RPBE, 25% in BEEF-vdW and 30% in r²SCAN+rVV10. Those on a lattice site were off by 0.70 eV (50%) and 0.75 eV (79%), against measurements that we had marked beforehand as weak.", "In random samples, the differences between a case's states and tops moved by a mean 0.01 eV (1% of their mean size) and at most 0.10 eV, in 174 cases, with two more k-points each way in rev-vdW-DF2. Lone atoms' formation energies then moved by a mean 0.01 eV (1% of their mean size) and at most 0.14 eV, in 171 cases. The Bader charges' grid wasn't tested.", "Our DFT code, a second code with its own datasets, differed on the energies between states and tops by a mean 0.02 eV (1% of their mean size) and at most 0.14 eV, in 122 cases, and in r²SCAN+rVV10 by a mean 0.02 eV (1% of their mean size) and at most 0.15 eV, in 122 cases. It didn't repeat the formation energies.", "On lattice sites, a larger slab moved those differences in rev-vdW-DF2 by a mean 0.11 eV (13% of their mean size) and at most 0.53 eV, in 18 cases, and the formation energies by a mean 0.09 eV (5% of their mean size) and at most 0.59 eV, in 20 cases.", "Between the atoms, a larger slab moved those differences in rev-vdW-DF2 by a mean 0.08 eV (4% of their mean size) and at most 0.37 eV, in 9 cases, and the formation energies by a mean 0.05 eV (4% of their mean size) and at most 0.20 eV, in 9 cases.", "With three times the starts, on the same potential, 1 of 119 states and 1 of 15 tops were new or over 0.05 eV lower."], "sites": [{"site_under_the_outermost_atoms_Å": 0.0, "the_guest_lies": "in the site", "formation_energy_eV": {"rev-vdW-DF2": -0.22, "RPBE": 0.27, "BEEF-vdW": -0.09, "r²SCAN+rVV10": -0.05, "range": "0.49 eV, 311% of their mean size", "signs": "differ"}, "energy_over_that_at_4.6_Å_eV": {"rev-vdW-DF2": -1.27, "RPBE": -1.37, "BEEF-vdW": -1.39, "r²SCAN+rVV10": -1.62, "range": "0.35 eV, 25% of their mean size", "signs": "agree"}, "in_rev-vdW-DF2": {"move_off_the_site_Å": 0.12, "height_over_the_clean_face's_outermost_atoms_Å": 0.12, "nearest_neighbours_Å": {"Ni": [2.35, 2.35, 2.35], "Si": [2.77, 2.77, 2.78]}, "bader_charge_e": -0.55, "largest_move_of_a_film_atom_Å": 0.06, "it_and_its_neighbours_Å": "S 0.00 0.00 0.12; Ni 1.90 1.09 -0.73; Ni -1.90 1.09 -0.73; Ni 0.00 -2.19 -0.73; Si 0.00 2.27 -1.47; Si 1.97 -1.14 -1.47; Si -1.97 -1.14 -1.47"}}, {"site_under_the_outermost_atoms_Å": 1.4, "the_guest_lies": "in the site", "formation_energy_eV": {"rev-vdW-DF2": 1.19, "RPBE": 1.82, "BEEF-vdW": 1.47, "r²SCAN+rVV10": 1.74, "range": "0.63 eV, 41% of their mean size", "signs": "agree"}, "energy_over_that_at_4.6_Å_eV": {"rev-vdW-DF2": 0.14, "RPBE": 0.18, "BEEF-vdW": 0.16, "r²SCAN+rVV10": 0.17, "range": "0.04 eV, 25% of their mean size", "signs": "agree"}, "in_rev-vdW-DF2": {"move_off_the_site_Å": 0.05, "height_over_the_clean_face's_outermost_atoms_Å": -1.39, "nearest_neighbours_Å": {"Ni": [2.34, 2.34, 2.34, 2.43], "Si": [2.71, 2.71, 2.71, 2.82, 2.82, 2.82]}, "bader_charge_e": -0.55, "largest_move_of_a_film_atom_Å": 0.1, "it_and_its_neighbours_Å": "S 0.00 0.00 -1.39; Ni 1.94 -1.12 -0.71; Ni -1.94 -1.12 -0.71; Ni 0.00 2.24 -0.71; Ni 0.00 0.00 -3.82; Si 0.00 -2.29 0.06; Si 1.98 1.15 0.06; Si -1.99 1.15 0.06; Si 0.00 2.27 -3.07; Si 1.97 -1.14 -3.07; Si -1.97 -1.14 -3.07"}}, {"site_under_the_outermost_atoms_Å": 3.0, "the_guest_lies": "in the site", "formation_energy_eV": {"rev-vdW-DF2": 1.11, "RPBE": 1.7, "BEEF-vdW": 1.36, "r²SCAN+rVV10": 1.61, "range": "0.59 eV, 41% of their mean size", "signs": "agree"}, "energy_over_that_at_4.6_Å_eV": {"rev-vdW-DF2": 0.06, "RPBE": 0.06, "BEEF-vdW": 0.05, "r²SCAN+rVV10": 0.04, "range": "0.02 eV, of values near zero", "signs": "agree"}, "in_rev-vdW-DF2": {"move_off_the_site_Å": 0.09, "height_over_the_clean_face's_outermost_atoms_Å": -3.13, "nearest_neighbours_Å": {"Ni": [2.36, 2.36, 2.36, 2.41], "Si": [2.72, 2.72, 2.72, 2.88, 2.88, 2.88]}, "bader_charge_e": -0.52, "largest_move_of_a_film_atom_Å": 0.12, "it_and_its_neighbours_Å": "S 0.00 0.00 -3.13; Ni 0.00 -2.26 -3.80; Ni 1.96 1.13 -3.80; Ni -1.96 1.13 -3.80; Ni 0.00 0.00 -0.72; Si 0.00 2.27 -4.63; Si 1.97 -1.14 -4.63; Si -1.97 -1.14 -4.63; Si 0.00 -2.27 -1.37; Si -1.97 1.14 -1.37; Si 1.97 1.14 -1.37"}}, {"site_under_the_outermost_atoms_Å": 4.6, "the_guest_lies": "in the site", "formation_energy_eV": {"rev-vdW-DF2": 1.05, "RPBE": 1.64, "BEEF-vdW": 1.31, "r²SCAN+rVV10": 1.57, "range": "0.59 eV, 42% of their mean size", "signs": "agree"}, "in_rev-vdW-DF2": {"move_off_the_site_Å": 0.03, "height_over_the_clean_face's_outermost_atoms_Å": -4.58, "nearest_neighbours_Å": {"Ni": [2.38, 2.38, 2.38, 2.4], "Si": [2.78, 2.78, 2.78, 2.78, 2.78, 2.79]}, "bader_charge_e": -0.52, "largest_move_of_a_film_atom_Å": 0.09, "it_and_its_neighbours_Å": "S 0.00 0.00 -4.58; Ni 0.00 2.24 -3.79; Ni -1.94 -1.12 -3.79; Ni 1.94 -1.12 -3.79; Ni 0.00 0.00 -6.99; Si 0.00 2.27 -6.20; Si 1.96 -1.13 -6.20; Si -1.96 -1.13 -6.20; Si -1.96 1.13 -2.96; Si 1.96 1.13 -2.96; Si 0.00 -2.26 -2.96"}}], "doubts": ["Some of these results are doubtful; see the notes after them."], "notes_on_the_results": {"doubts": ["The state at 1.4 Å isn't the lowest that was found. A structure with the guest over 2.4 Å from the site lies 0.70 eV lower, in rev-vdW-DF2 on the structures' mesh, and such structures weren't sought for themselves."]}, "run_times": ["rev-vdW-DF2 single points on a crystal at several volumes in VASP, 2 runs (2 to 3 atoms): 395 to 471 s each on 16 vCPUs (AMD EPYC).", "RPBE single points on a crystal at several volumes in VASP, 2 runs (2 to 3 atoms): 23 to 51 s each on 16 vCPUs (AMD EPYC).", "BEEF-vdW single points on a crystal at several volumes in VASP, 2 runs (2 to 3 atoms): 395 to 430 s each on 16 vCPUs (AMD EPYC).", "r²SCAN+rVV10 single points on a crystal at several volumes in VASP, 2 runs (2 to 3 atoms): 172 to 367 s each on 16 vCPUs (AMD EPYC).", "a search with the learned potential PET-MAD, 5 runs (48 atoms): 31 to 68 s each on 16 vCPUs (AMD EPYC, Intel Xeon).", "rev-vdW-DF2 relaxation of a slab in VASP, with the learned potential PET-MAD choosing the steps, 8 runs (48 atoms): 272 to 646 s each on 16 vCPUs (AMD EPYC, Intel Xeon).", "rev-vdW-DF2 single point on a slab in VASP, with Bader's charges by critic2, 6 runs (48 atoms): 316 to 517 s each on 16 vCPUs (AMD EPYC, Intel Xeon).", "RPBE, BEEF-vdW and r²SCAN+rVV10 single points on a slab in VASP, 5 runs (48 atoms): 1,479 to 1,886 s each on 16 vCPUs (AMD EPYC, Intel Xeon).", "rev-vdW-DF2 test for spin in VASP, 5 runs (48 atoms): 593 to 885 s each on 16 vCPUs (AMD EPYC, Intel Xeon).", "rev-vdW-DF2 relaxation of a molecule, and its single points in four functionals, in VASP, 2 runs (2 to 3 atoms): 132 to 206 s each on 16 vCPUs (AMD EPYC)."]}